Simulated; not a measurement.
{"formula": "VFe4Ir15", "space_group": "P4/mmm", "property": "relaxed structure and formation energy", "method": {"name": "r²SCAN", "program": "dft", "known_error": "On magnetic metals in our tests, it missed measured formation enthalpies by 0.08 eV per atom and volumes by 2% on average. Its competing phases and elements may have used any of our builds. Put on one zero, their energies agreed within 0.13 meV per atom in nine of ten, but about one magnetic run in fifty ended in another state."}, "notes": ["A learned potential took the relaxation's first steps, and DFT finished it. No distortion of lower symmetry was looked for, except any that an order of spins or orbitals brings, so the crystal may be unstable against one.", "The values with spin–orbit coupling rest on a further run, with no atom moved and the spins started along c. All the others leave it out.", "The hull is built from a list of measured and predicted phases of these elements, in the same method. Most of those were relaxed by a learned potential and then loosely by DFT, which in a few left the potential's cell as it was.", "In our tests the cohesive energies of 22 transition metals missed by 0.4 eV per atom on average, and a compound carries its elements' errors in proportion.", "The states at the Fermi level are averaged over about 0.1 eV.", "A label such as Fe1 counts that element's sites, in the structure's order.", "The formation energy is relative to bcc V, ferromagnetic bcc Fe and fcc Ir.", "Our list of phases has no other structure of this formula, so none was compared.", "r²SCAN puts the magnetic metals Cr, Fe and Co too low in energy beside many of their compounds, so one that has been made can seem unstable, most of all where that element is among its competing phases. In our tests, the formation energies of CoSb, Co₂P, Zr₂Co, HfCo₂, FeGe, FeSi and Cr₃Si lay about 0.1 to 0.2 eV per atom above measured ones, but those of Pt's alloys with Cr or Fe (CrPt₃, FePt, FePt₃ and Fe₃Pt) lay about as far below.", "r²SCAN can give a metal moments that are too large, or that the real one lacks, and can choose the wrong order."], "values": {"formation_energy_eV_per_atom": -0.181, "energy_above_hull_meV_per_atom": 21, "cohesive_energy_eV_per_atom": 6.69, "band_gap_eV": 0.0, "states_at_fermi_level_per_eV_per_atom": 0.86, "unenhanced_sommerfeld_coefficient_mJ_per_K2_per_mol_of_atoms": 2.04, "density_g_per_cm3": 19.0, "volume_Å3_per_atom": 13.8, "magnetic_order": "antiferromagnetic", "kind_of_order_is_decided_in_this_method": true, "net_moment_μB_per_formula_unit": 0.0, "formation_energy_with_spin_orbit_eV_per_atom": -0.188, "band_gap_with_spin_orbit_eV": 0.0, "states_at_fermi_level_with_spin_orbit_per_eV_per_atom": 0.88, "dimensions_of_bonding": 3, "is_polar": false, "nearest_neighbours_Å": {"Fe–Ir": 2.67, "Ir–Ir": 2.67, "V–Ir": 2.67}, "neighbours": {"V": "12 Ir (8 at 2.67 and 4 at 2.69 Å) [cuboctahedron]", "Fe1 and Fe2": "12 Ir at 2.67 to 2.73 Å [cuboctahedron]", "Ir1": "8 Ir at 2.67 Å and 4 V at 2.69 Å [cuboctahedron]", "Ir2, Ir3, Ir4 and Ir6": "8 Ir at 2.69 to 2.71 Å and 4 Fe at 2.67 to 2.70 Å [cuboctahedron]", "Ir5": "2 V at 2.67 Å, 8 Ir (2 at 2.67, 4 at 2.69 and 2 at 2.71 Å) and 2 Fe at 2.73 Å [cuboctahedron]"}, "shortest_distances_of_other_pairs_Å": {"Fe–Fe": 3.79, "V–V": 3.8, "V–Fe": 3.84}, "lowest_mixture_of_other_formulas": [{"formula": "FeIr7", "space_group": "Fm-3m", "share_of_atoms": 0.533, "formation_energy_eV_per_atom": -0.071, "structure_is_from": "Alexandria"}, {"formula": "FeIr", "space_group": "Pm-3m", "share_of_atoms": 0.267, "formation_energy_eV_per_atom": -0.2, "structure_is_by_analogy": true}, {"formula": "VIr3", "space_group": "P6_3/mmc", "share_of_atoms": 0.2, "formation_energy_eV_per_atom": -0.554, "structure_is_from": "the Materials Project"}], "energy_above_that_mixture_meV_per_atom": 21}, "structure": {"cell": {"a": 3.803, "c": 19.075}, "sites": [["V", "1a", 0, 0, 0], ["Fe", "2g", 0, 0, 0.2015], ["Fe", "2g", 0, 0, 0.4001], ["Ir", "1c", 0.5, 0.5, 0], ["Ir", "2e", 0, 0.5, 0.5], ["Ir", "2h", 0.5, 0.5, 0.1995], ["Ir", "2h", 0.5, 0.5, 0.4002], ["Ir", "4i", 0, 0.5, 0.0985], ["Ir", "4i", 0, 0.5, 0.2998]], "relaxed_in": "r²SCAN", "before_relaxation": {"source": "a calculated one from the Alexandria database", "space_group": "P4/mmm", "cell": {"a": 3.818, "c": 19.06}, "sites": [["V", "1a", 0, 0, 0], ["Fe", "2g", 0, 0, 0.2024], ["Fe", "2g", 0, 0, 0.4011], ["Ir", "1c", 0.5, 0.5, 0], ["Ir", "2e", 0, 0.5, 0.5], ["Ir", "2h", 0.5, 0.5, 0.2011], ["Ir", "2h", 0.5, 0.5, 0.401], ["Ir", "4i", 0, 0.5, 0.0999], ["Ir", "4i", 0, 0.5, 0.3026]]}}, "notes_on_the_results": {"notes": ["The VIr₃ in the mixture lies 19 meV per atom below a measured form, which is in space group Pm-3m (COD 1538096)."]}, "run_times": {"relaxation_and_ground_state": ["The learned potential PET-OMat, first guess at the structure, which DFT may not use (20 atoms): 7 s on 4 vCPUs (AMD EPYC).", "r²SCAN single point, 8 runs (20 atoms): from 25 s (128 k-points, light settings) to 1.7 min (128 k-points, spin-polarised, light settings) on 4 vCPUs (Intel Xeon), summing to 8.0 min.", "r²SCAN single point, 26 runs (spin-polarised): from 15 s (20 atoms, 162 k-points, light settings) to 3.0 min (40 atoms, 264 k-points) on 16 vCPUs (Intel Xeon), summing to 20 min.", "r²SCAN relaxation, 2 runs (spin-polarised, 5 steps): 29 s (20 atoms, 144 k-points) and 1.8 min (40 atoms, 100 k-points) on 16 vCPUs (Intel Xeon).", "r²SCAN single point with band energies (40 atoms, 264 k-points, bands at 118 k-points, spin-polarised): 8.4 min on 16 vCPUs (Intel Xeon).", "r²SCAN single point with density of states (40 atoms, 32 k-points, 256-point k-mesh for the density of states, spin-polarised): 62 s on 16 vCPUs (Intel Xeon).", "r²SCAN+SOC single point with density of states (40 atoms, 32 k-points, 256-point k-mesh for the density of states): 4.7 min on 16 vCPUs (Intel Xeon).", "Together these used 10 vCPU-hours."]}}